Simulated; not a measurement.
{"formula": "CsK2VSe4", "space_group": "I-42m", "property": "relaxed structure and formation energy", "method": {"name": "r²SCAN+rVV10", "program": "dft"}, "notes": ["A learned potential took the relaxation's first steps, and DFT finished it. No distortion of lower symmetry was looked for, except any that an order of spins or orbitals brings, so the crystal may be unstable against one.", "The hull is built from a list of measured and predicted phases of these elements, in the same method. Most of those were relaxed by a learned potential and then loosely by DFT, which in a few left the potential's cell as it was.", "In our tests the cohesive energies of 22 transition metals missed by 0.4 eV per atom on average, and a compound carries its elements' errors in proportion.", "The formation energy is relative to bcc Cs, bcc K, bcc V and trigonal Se.", "Our list of phases has no other structure of this formula, so none was compared.", "The gap in r²SCAN+rVV10 is typically 20 to 30% too narrow, by our tests."], "values": {"formation_energy_eV_per_atom": -1.183, "energy_above_hull_meV_per_atom": 96, "cohesive_energy_eV_per_atom": 3.48, "band_gap_eV": 1.53, "gap_is_direct": true, "least_direct_gap_eV": 1.53, "density_g_per_cm3": 3.32, "volume_Å3_per_atom": 36.09, "magnetic_order": "none", "dimensions_of_bonding": 3, "is_polar": false, "nearest_neighbours_Å": {"V–Se": 2.28, "K–Se": 3.16, "Cs–Se": 3.7}, "neighbours": {"Cs": "8 Se (4 at 3.70 and 4 at 4.01 Å) [CsSe₈ triangular dodecahedron]", "K": "4 Se at 3.16 Å [KSe₄, with angles of 95 and 145°]", "V": "4 Se at 2.28 Å [VSe₄ tetrahedron]", "Se": "1 V at 2.28 Å, 2 K at 3.16 Å and 2 Cs at 3.70 and 4.01 Å"}, "lowest_mixture_of_other_formulas": [{"formula": "K3VSe4", "space_group": "Pnma", "share_of_atoms": 0.667, "formation_energy_eV_per_atom": -1.254, "structure_is_from": "Alexandria"}, {"formula": "Cs3VSe4", "space_group": "Pnma", "share_of_atoms": 0.333, "formation_energy_eV_per_atom": -1.328, "structure_is_from": "Alexandria"}], "energy_above_that_mixture_meV_per_atom": 96}, "structure": {"cell": {"a": 8.067, "c": 8.875}, "sites": [["Cs", "2a", 0, 0, 0], ["K", "4d", 0, 0.5, 0.25], ["V", "2b", 0, 0, 0.5], ["Se", "8i", 0.1662, 0.1662, 0.3575]], "relaxed_in": "r²SCAN+rVV10", "before_relaxation": {"source": "a calculated one from the Alexandria database", "space_group": "I-42m", "cell": {"a": 8.211, "c": 9.132}, "sites": [["Cs", "2a", 0, 0, 0], ["K", "4d", 0, 0.5, 0.25], ["V", "2b", 0, 0, 0.5], ["Se", "8i", 0.1639, 0.1639, 0.3583]]}}, "notes_on_the_results": {"notes": ["No moments survive from a start with parallel spins.", "The band gap is direct, at the zone-boundary point k = (0, 0, 1). Here k is in the reciprocal axes of the conventional cell."], "on_the_method": {"known_error": "On compounds with a large volume per atom in our tests, it missed measured formation enthalpies by 0.06 eV per atom and volumes by 1.7% on average. Its competing phases and elements may have used any of our builds. Put on one zero, their energies agreed within 0.13 meV per atom in nine of ten, but about one magnetic run in fifty ended in another state."}}, "run_times": {"relaxation_and_ground_state": ["The learned potential PET-OMat, first guess at the structure, which DFT may not use (8 atoms): 7 s on 4 vCPUs (Intel Xeon).", "r²SCAN+rVV10 single point (8 atoms, 32 k-points, spin-polarised): 13 s on 4 vCPUs (Intel Xeon).", "r²SCAN+rVV10 relaxation (8 atoms, 32 k-points, 6 steps): 21 s on 4 vCPUs (Intel Xeon).", "r²SCAN+rVV10 relaxation (8 atoms, 5×5×5 k-mesh, 2 steps): 9 s on 16 vCPUs (Intel Xeon).", "r²SCAN+rVV10 single point with band energies, 2 runs (8 atoms, 32 k-points): 13 s (bands at 3 k-points) and 22 s (bands at 39 k-points) on 4 vCPUs (Intel Xeon).", "Together these used 7.5 vCPU-minutes."]}}